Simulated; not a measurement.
{"formula": "MoO3", "space_group": "P4/nmm", "property": "a calculation that gave no result", "of": {"calculation": "the electrons' response", "settings": {"functional": "hse06"}}, "method": {"name": "the electrons' response in HSE06, for the crystal as relaxed in r²SCAN", "program": "dft"}, "caution": "The crystal's structure or ground state is in some doubt; see the notes after the results.", "structure": {"origin_choice": 2, "cell": {"a": 5.25, "c": 4.126}, "sites": [["Mo", "2c", 0.25, 0.25, 0.0866], ["O", "2c", 0.25, 0.25, 0.4979], ["O", "4d", 0, 0, 0]], "relaxed_in": "r²SCAN", "starting_structure": "a calculated one from the Alexandria database"}, "ground_state": {"method": "r²SCAN", "program": "dft", "energy_above_hull_meV_per_atom": 29, "magnetic_order": "none"}, "notes_on_the_results": {"notes": ["The hybrid's run starts from a semilocal one with whole bands filled, and that did not reach self-consistency, as can happen where it has no gap.", "The remaining notes are on the crystal's structure and ground state.", "The crystal lies 29 meV per atom above another structure of this formula, one from the Materials Project in space group P2_1/c.", "In r²SCAN, a gap as narrow as this crystal's is often half the real one, or less."]}, "run_times": {"this_calculation": ["HSE06 single point (8 atoms, 72 k-points): 8 s on 16 vCPUs (AMD EPYC).", "HSE06 DFPT permittivity and Born charges with their ground state, with its SCF unconverged, 2 runs (8 atoms, 72 k-points): 8 to 13 s each on 16 vCPUs (AMD EPYC).", "Together these used 7.7 vCPU-minutes."]}}